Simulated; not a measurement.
{"formula": "Au12Zn6Ge", "space_group": "R-3", "property": "orbital make-up of the electronic states", "method": {"name": "r²SCAN, with Löwdin's projections of the states", "program": "our DFT code", "known_error": "In our tests on 61 crystals, our DFT code and VASP agreed within 0.05 eV on a centre and 1 point on a share nine times in ten, but another choice of orbitals often changes a share by 10 to 60% of itself, and typically moves a centre by 0.1 eV, or by 0.3 for an early metal's d and 0.7 for a metal's p."}, "notes": ["Our DFT code projects the states on free atoms' orbitals, made orthogonal by Löwdin's method, and our own script averages over energy, so counts and shares are approximate.", "A shell's centre is the mean energy of the middle 80% of its filled states, over all its element's atoms, and its marks are the means around their 10% and 90% points. Its count includes its share of the bonds, so a formally empty shell has one too.", "In our tests against measurement (in arXiv:1505.05245 and arXiv:2007.11150), r²SCAN put the d states of Zn and Cd 1.6 to 3.2 eV too high.", "Energies are from the Fermi level, and states are counted down to −12 eV, or −17 for Zn 3d, Ge 4s and Ge 4p. A shell may have gaps between its marks, so its centre is a mean and needn't be a level. Weight in a distant band can pull a mark far out, and the centre too.", "Densities of states are of both spins, and are converged to about 5%, except beside narrow peaks and in dips. Those at the Fermi level are averaged over about 0.1 eV, so beside a steep edge they take in its tail.", "These states are calculated without spin–orbit coupling, which would split Au 5d."], "caution": "Some of these results are doubtful; see the notes after them.", "values": {"filled_shells": {"Au 5d": {"electrons_per_atom": 9.8, "centre_eV": -4.81, "lower_mark_eV": -6.8, "upper_mark_eV": -3.1}, "Zn 3d": {"electrons_per_atom": 10.0, "centre_eV": -7.8, "lower_mark_eV": -8.2, "upper_mark_eV": -6.8}, "Ge 4s": {"electrons_per_atom": 1.9, "centre_eV": -7.96, "lower_mark_eV": -10.6, "upper_mark_eV": -1.7}, "Ge 4p": {"electrons_per_atom": 3.0, "centre_eV": -3.91, "lower_mark_eV": -7.4, "upper_mark_eV": -0.5}}, "states_at_the_fermi_level_per_eV_per_atom": 0.26, "mean_states_per_eV_per_atom_in_ranges_from_the_fermi_level": {"−1.5 to 0 eV": 0.29, "−0.3 to 0 eV": 0.27, "0 to 0.3 eV": 0.25, "0 to 1.5 eV": 0.25}, "shares_at_the_fermi_level_percent": {"Au 5d": 17, "Ge 4p": 10, "Ge 4s": 2, "Zn 3d": 1, "the rest": 71}, "states_at_the_fermi_level_per_eV_per_atom_of_its_element": {"Au 5d": 0.072, "Zn 3d": 0.005, "Ge 4s": 0.08, "Ge 4p": 0.5}}, "structure": {"cell": {"a": 12.422, "c": 7.049}, "sites": [["Au", "18f", 0.0049, 0.1401, 0.3399], ["Au", "18f", 0.0609, 0.506, 0.6737], ["Zn", "18f", 0.0267, 0.7486, 0.3272], ["Ge", "3a", 0, 0, 0]], "relaxed_in": "r²SCAN", "starting_structure": "a calculated one from the Alexandria database"}, "ground_state": {"method": "r²SCAN", "program": "our DFT code", "energy_above_hull_meV_per_atom": 61, "magnetic_order": "none"}, "notes_on_the_results": {"notes": ["Within 1.5 eV of the Fermi level the density of states, per eV and atom and averaged over about 0.1 eV, is highest (0.34) at −0.50 eV. Within 1.5 eV of the Fermi level it is lowest (0.21) at +0.30 eV.", "The rest of the states lies in shells that aren't named, such as most elements' outer s, or in no orbital, as between the atoms. At the Fermi level it is so large that the named shells are a poor description. Most metals' empty p shells aren't projected on, so their neighbours' counts and shares take in part of that weight."]}, "run_times": {"this_property": ["Our DFT code, r²SCAN single point with density of states (19 atoms, 6×6×6 k-mesh, 11×11×11 k-mesh for the density of states): 2.1 min on 16 vCPUs (Intel Xeon)."]}}